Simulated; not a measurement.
{"material": "amorphous Ga₀.₉Ta₀.₁O₁.₆ on GaN", "family": "amorphous insulators on GaN and silicon carbide", "design": {"channel": "GaN", "host": "Ga", "guest": "Ta", "share": 0.1, "nitrogen": 0}, "what": "one cell of amorphous Ga₀.₉Ta₀.₁O₁.₆", "formula": "Ga41Ta5O74", "method": "Quenched from the melt with the learned potential PET-MAD, which also gave the vibrations, and relaxed with its cell in r²SCAN (our DFT code). The gap with vibrations is from one snapshot, so its difference from the gap at rest is noisy. A gap is at Γ. It passes over one filled level for every 20 anions, and up to as many empty ones that are spread over fewer than ten atoms. The optical permittivity is from r²SCAN in VASP.", "check_against_measurements": {"summary": "Barriers for holes were compared with 18 photoemission values from three groups, mostly of simple oxides on GaN. A change of insulator within one group's values was 0.63 eV off, against 1.03 eV for predicting no change, but among the metal oxides alone it was hardly better than predicting no change. Barriers for electrons failed the same check (1.6 eV off, no better than no change), and oxynitrides, the interface's own dipole and the other properties are unchecked.", "properties": {"barrier for holes": {"bar": "missed, with an error in a change of 0.63 eV, where 0.5 was allowed and predicting no change gives 1.03", "least_change_taken_as_resolved": "0.65 eV"}}, "failed": {"barrier for electrons": "an error in a change of 1.63 eV, against a bar of 0.50 and 1.60 for predicting no change"}}, "known_limit": "Against 12 measured cases on GaN and SiC, ten of this method's conduction edges were within about 0.8 eV, as often high as low. MgO's was about 3 eV too low, and that of an oxide of Al and Ti 1.5 eV too high. So a change in the barrier for electrons between insulators was no better than predicting none.", "caveats": ["By our own rule, a cell is partly crystallised if its cations' strongest Bragg peak is over half a perfect crystal's. Glassy ones have 0.15 to 0.4 of it, and some lie between.", "The hybrid's gaps of these glasses can miss those of real films by about 2 eV either way. Silica's is 9.9 eV against a measured 8.9 (Afanas'ev and Stesmans, 2000), and MgO's barriers on GaN are 2.3 eV for holes and 0.1 for electrons, against a measured 1.2 and 2.8 (Supardan and colleagues, 2019)."], "quench_ps": 15.0, "partly_crystallised": false, "density_g_cm3": 5.455, "optical_permittivity_zz": 3.481, "gap_ev": {"r2scan": 3.037, "hse06": 4.192, "dielectric_dependent_pbe0": 5.308, "dielectric_dependent_pbe0_with_vibrations": 5.18}, "cations": {"Ga": {"anions_around": 4.537, "median_bond_angstrom": 1.896}, "Ta": {"anions_around": 5.8, "median_bond_angstrom": 1.981}}, "largest_force_left_ev_angstrom": 0.058, "structure_from_learned_potential": {"lattice_angstrom": [[11.476, 0.0, 0.0], [0.0, 11.476, 0.0], [0.0, 0.0, 11.476]], "sites_fractional": [["O", 0.0286, 0.4153, 0.1312], ["Ga", 0.5787, 0.4056, 0.3214], ["Ga", 0.8751, 0.7061, 0.1681], ["Ga", 0.4313, 0.5005, 0.1217], ["Ta", 0.7687, 0.6349, 0.6318], ["O", 0.2194, 0.6451, 0.3061], ["O", 0.3227, 0.1339, 0.0313], ["O", 0.8843, 0.0032, 0.4268], ["O", 0.9034, 0.2959, 0.279], ["Ga", 0.2717, 0.288, 0.0739], ["O", 0.224, 0.5356, 0.7606], ["Ga", 0.7921, 0.4263, 0.8509], ["O", 0.3872, 0.3791, 0.7246], ["O", 0.7096, 0.4275, 0.4054], ["Ga", 0.2554, 0.9095, 0.5952], ["Ga", 0.9975, 0.7063, 0.4479], ["O", 0.9132, 0.4106, 0.4993], ["Ga", 0.4509, 0.1129, 0.9274], ["O", 0.2972, 0.0654, 0.6513], ["Ga", 0.5534, 0.9557, 0.1738], ["O", 0.1211, 0.0088, 0.5484], ["O", 0.9902, 0.5772, 0.343], ["O", 0.3118, 0.4019, 0.1924], ["O", 0.7793, 0.1979, 0.4832], ["O", 0.3139, 0.4911, 0.479], ["O", 0.8141, 0.7074, 0.0164], ["Ga", 0.9018, 0.165, 0.384], ["O", 0.0483, 0.8259, 0.3428], ["Ga", 0.5905, 0.3454, 0.0028], ["O", 0.4225, 0.8869, 0.6241], ["O", 0.4232, 0.3799, 0.0009], ["O", 0.6689, 0.9692, 0.0559], ["Ga", 0.7231, 0.4812, 0.1225], ["O", 0.5258, 0.715, 0.4264], ["O", 0.9152, 0.6363, 0.7113], ["O", 0.2116, 0.365, 0.94], ["O", 0.1067, 0.6295, 0.548], ["O", 0.9956, 0.2768, 0.9636], ["Ga", 0.306, 0.3739, 0.359], ["Ga", 0.2594, 0.6493, 0.4834], ["O", 0.07, 0.1841, 0.7314], ["O", 0.0524, 0.1981, 0.441], ["Ta", 0.9723, 0.2432, 0.1396], ["Ga", 0.5853, 0.5996, 0.8923], ["Ga", 0.4971, 0.7554, 0.5766], ["O", 0.4322, 0.5832, 0.8481], ["Ga", 0.9688, 0.9665, 0.5592], ["Ga", 0.1709, 0.1571, 0.6098], ["Ga", 0.0577, 0.7216, 0.6834], ["O", 0.1773, 0.324, 0.5819], ["O", 0.7769, 0.1233, 0.8594], ["O", 0.3092, 0.7671, 0.9069], ["O", 0.6276, 0.2818, 0.6097], ["Ga", 0.0761, 0.448, 0.9753], ["O", 0.7181, 0.4866, 0.6294], ["O", 0.2302, 0.005, 0.2699], ["Ga", 0.2762, 0.4443, 0.6295], ["Ga", 0.4591, 0.0375, 0.6783], ["O", 0.83, 0.6489, 0.4768], ["O", 0.1413, 0.4133, 0.3433], ["O", 0.1438, 0.2158, 0.1594], ["O", 0.8607, 0.314, 0.7602], ["Ga", 0.7214, 0.1134, 0.0099], ["Ga", 0.1506, 0.1389, 0.311], ["O", 0.4952, 0.0977, 0.5095], ["Ga", 0.8447, 0.5114, 0.3763], ["Ga", 0.6448, 0.1351, 0.5439], ["O", 0.7921, 0.575, 0.2269], ["O", 0.4662, 0.9754, 0.8435], ["O", 0.7918, 0.8778, 0.8551], ["O", 0.2825, 0.2072, 0.3764], ["Ta", 0.4861, 0.7154, 0.2689], ["O", 0.4299, 0.9352, 0.0673], ["Ga", 0.3365, 0.4482, 0.8656], ["O", 0.394, 0.6585, 0.1192], ["Ga", 0.3075, 0.68, 0.7636], ["Ga", 0.5341, 0.3147, 0.7314], ["O", 0.5891, 0.5345, 0.0409], ["Ta", 0.9493, 0.1864, 0.8335], ["O", 0.2523, 0.8118, 0.4629], ["O", 0.5808, 0.7611, 0.9305], ["O", 0.7385, 0.589, 0.8294], ["Ga", 0.4459, 0.8463, 0.931], ["O", 0.6386, 0.0173, 0.6539], ["Ga", 0.2857, 0.9888, 0.1188], ["Ga", 0.9557, 0.9154, 0.8498], ["O", 0.577, 0.1833, 0.0047], ["Ga", 0.8956, 0.6567, 0.8812], ["O", 0.8411, 0.1583, 0.0971], ["Ga", 0.9425, 0.935, 0.2877], ["O", 0.6032, 0.8023, 0.1979], ["O", 0.465, 0.3164, 0.3804], ["O", 0.2013, 0.8448, 0.1218], ["O", 0.4782, 0.1737, 0.7786], ["Ga", 0.4374, 0.1529, 0.3717], ["O", 0.0228, 0.661, 0.1465], ["O", 0.3736, 0.6565, 0.6156], ["Ga", 0.7137, 0.8297, 0.992], ["O", 0.6247, 0.3601, 0.1745], ["O", 0.5007, 0.5389, 0.2688], ["O", 0.014, 0.7696, 0.8494], ["O", 0.9656, 0.8093, 0.5762], ["Ga", 0.0612, 0.3602, 0.4716], ["O", 0.6401, 0.7332, 0.649], ["O", 0.5178, 0.0801, 0.2578], ["Ga", 0.7633, 0.3527, 0.5473], ["O", 0.8427, 0.8555, 0.201], ["O", 0.9064, 0.0083, 0.7048], ["Ga", 0.2125, 0.8356, 0.3023], ["O", 0.1876, 0.5644, 0.0539], ["O", 0.9947, 0.088, 0.2496], ["O", 0.3783, 0.8309, 0.2755], ["Ga", 0.2543, 0.7115, 0.0502], ["O", 0.6159, 0.3929, 0.8442], ["Ta", 0.112, 0.5454, 0.2228], ["Ga", 0.7497, 0.0002, 0.7589], ["O", 0.9958, 0.0448, 0.922], ["O", 0.7668, 0.3808, 0.0059], ["O", 0.199, 0.7975, 0.7045], ["O", 0.9485, 0.5084, 0.9049]]}, "structure_after_r2scan": {"lattice_angstrom": [[11.425, 0.065, 0.079], [0.065, 11.434, 0.025], [0.079, 0.025, 11.53]], "sites_fractional": [["O", 0.0315, 0.4159, 0.1321], ["Ga", 0.5784, 0.4059, 0.3185], ["Ga", 0.879, 0.7055, 0.1665], ["Ga", 0.4258, 0.5036, 0.1204], ["Ta", 0.7705, 0.6347, 0.6303], ["O", 0.2231, 0.6447, 0.3065], ["O", 0.3231, 0.1349, 0.0326], ["O", 0.8848, 0.0035, 0.428], ["O", 0.8985, 0.2996, 0.2769], ["Ga", 0.271, 0.2896, 0.0742], ["O", 0.2216, 0.5377, 0.7611], ["Ga", 0.7929, 0.4267, 0.8513], ["O", 0.3845, 0.3793, 0.726], ["O", 0.7055, 0.4333, 0.4044], ["Ga", 0.2581, 0.9092, 0.5955], ["Ga", 0.9987, 0.7049, 0.4465], ["O", 0.9094, 0.4112, 0.4977], ["Ga", 0.4526, 0.1115, 0.9289], ["O", 0.299, 0.0639, 0.656], ["Ga", 0.5538, 0.953, 0.1726], ["O", 0.1231, 0.0106, 0.5509], ["O", 0.9914, 0.5777, 0.3406], ["O", 0.3014, 0.4093, 0.1935], ["O", 0.7745, 0.2006, 0.4784], ["O", 0.3142, 0.4883, 0.481], ["O", 0.8174, 0.7079, 0.0165], ["Ga", 0.8989, 0.1662, 0.3815], ["O", 0.0511, 0.8268, 0.3444], ["Ga", 0.5902, 0.3453, 0.0053], ["O", 0.4247, 0.8854, 0.6247], ["O", 0.4207, 0.38, 0.0048], ["O", 0.6706, 0.9671, 0.0549], ["Ga", 0.7237, 0.4814, 0.1208], ["O", 0.5255, 0.7141, 0.4236], ["O", 0.9166, 0.6331, 0.7092], ["O", 0.2106, 0.3639, 0.94], ["O", 0.1088, 0.6281, 0.5459], ["O", 0.9971, 0.2767, 0.9673], ["Ga", 0.3052, 0.3735, 0.3602], ["Ga", 0.2626, 0.6488, 0.4836], ["O", 0.0739, 0.1828, 0.7387], ["O", 0.0482, 0.1991, 0.4387], ["Ta", 0.9713, 0.2436, 0.1404], ["Ga", 0.5837, 0.5958, 0.8918], ["Ga", 0.4992, 0.7535, 0.5741], ["O", 0.43, 0.5824, 0.8486], ["Ga", 0.9705, 0.9662, 0.558], ["Ga", 0.1731, 0.1559, 0.6156], ["Ga", 0.058, 0.7198, 0.6809], ["O", 0.1743, 0.3224, 0.5842], ["O", 0.7773, 0.1239, 0.86], ["O", 0.3075, 0.7696, 0.9048], ["O", 0.6259, 0.2833, 0.6113], ["Ga", 0.0768, 0.4513, 0.9769], ["O", 0.7163, 0.4879, 0.6301], ["O", 0.2301, 0.0057, 0.2714], ["Ga", 0.2725, 0.4434, 0.6313], ["Ga", 0.4607, 0.0355, 0.682], ["O", 0.8304, 0.6481, 0.4752], ["O", 0.14, 0.4135, 0.3471], ["O", 0.1441, 0.216, 0.1611], ["O", 0.8642, 0.3142, 0.7636], ["Ga", 0.723, 0.1122, 0.0111], ["Ga", 0.1498, 0.1403, 0.3126], ["O", 0.4941, 0.099, 0.5101], ["Ga", 0.8448, 0.5117, 0.3726], ["Ga", 0.6427, 0.1368, 0.5439], ["O", 0.7937, 0.5741, 0.2237], ["O", 0.4686, 0.9742, 0.8441], ["O", 0.7911, 0.8769, 0.853], ["O", 0.2817, 0.2069, 0.3774], ["Ta", 0.4866, 0.7143, 0.2669], ["O", 0.4312, 0.9362, 0.0659], ["Ga", 0.3337, 0.4488, 0.8666], ["O", 0.3935, 0.6631, 0.117], ["Ga", 0.3077, 0.6806, 0.7628], ["Ga", 0.5332, 0.3161, 0.7346], ["O", 0.5874, 0.5332, 0.0412], ["Ta", 0.9507, 0.1869, 0.8392], ["O", 0.2553, 0.812, 0.4629], ["O", 0.5804, 0.7581, 0.9291], ["O", 0.7393, 0.589, 0.8299], ["Ga", 0.4451, 0.8447, 0.9315], ["O", 0.6391, 0.0198, 0.655], ["Ga", 0.286, 0.9909, 0.1203], ["Ga", 0.9552, 0.915, 0.8469], ["O", 0.5773, 0.1828, 0.0052], ["Ga", 0.8949, 0.6565, 0.8783], ["O", 0.8411, 0.1575, 0.0978], ["Ga", 0.9431, 0.9349, 0.2891], ["O", 0.6052, 0.7982, 0.1941], ["O", 0.4643, 0.315, 0.3745], ["O", 0.2015, 0.8481, 0.1224], ["O", 0.4781, 0.1743, 0.7811], ["Ga", 0.4373, 0.1512, 0.3718], ["O", 0.029, 0.6606, 0.1464], ["O", 0.3758, 0.655, 0.6152], ["Ga", 0.7121, 0.8268, 0.9889], ["O", 0.6277, 0.3587, 0.1743], ["O", 0.4954, 0.5375, 0.2668], ["O", 0.0136, 0.7679, 0.8454], ["O", 0.9656, 0.8082, 0.5744], ["Ga", 0.0587, 0.3591, 0.4742], ["O", 0.6414, 0.7348, 0.6475], ["O", 0.5171, 0.0765, 0.2579], ["Ga", 0.7573, 0.3559, 0.5425], ["O", 0.8444, 0.8535, 0.2058], ["O", 0.9079, 0.0075, 0.704], ["Ga", 0.2147, 0.8359, 0.3033], ["O", 0.1927, 0.5647, 0.0504], ["O", 0.9932, 0.0888, 0.2495], ["O", 0.38, 0.833, 0.2735], ["Ga", 0.252, 0.7146, 0.0488], ["O", 0.6135, 0.3951, 0.8462], ["Ta", 0.1181, 0.5426, 0.2234], ["Ga", 0.7504, 0.0022, 0.7587], ["O", 0.993, 0.0417, 0.9238], ["O", 0.7674, 0.3804, 0.0046], ["O", 0.1984, 0.7965, 0.7021], ["O", 0.9491, 0.5088, 0.9058]]}, "run_times": ["r²SCAN and HSE06 on the channel's crystal in our DFT code (4 atoms): 11 s on 16 vCPUs (Intel Xeon).", "melt, quench and vibrations of the glass with PET-MAD, 6 runs (120 atoms): 2,611 to 5,065 s each on 4 vCPUs (AMD EPYC).", "r²SCAN relaxation of the glass in our DFT code, 6 runs (120 atoms): 136 to 478 s each on 16 vCPUs (AMD EPYC, Intel Xeon).", "levels of the glass in our DFT code, once with HSE06 and twice with dielectric-dependent PBE0, 6 runs (120 atoms): 366 to 683 s each on 16 vCPUs (AMD EPYC).", "melt and quench of the insulator on the channel with PET-MAD, 10 runs (302 atoms): 941 to 3,780 s each on 16 vCPUs (AMD EPYC, Intel Xeon).", "r²SCAN relaxation of the stack in our DFT code, 10 runs (392 atoms): 426 to 1,623 s each on 16 vCPUs (AMD EPYC, Intel Xeon)."]}